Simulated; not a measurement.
{"formula": "LaV2Al20", "space_group": "Fd-3m", "property": "relaxed structure and ground state", "method": {"name": "rVV10", "program": "VASP 6.6.1", "in_general": "The crystal is relaxed with density functional theory in VASP, a plane-wave PAW code, using rVV10, a nonlocal van der Waals functional, with spin. DFT starts from a learned potential's guess (PET-MAD or PET-OMat) where that lies near the starting structure, and from the starting structure too where the guess goes far. A few collinear magnetic orders are tried wherever a moment survives, and the relaxation keeps the starting symmetry unless such an order lowers it. All this is at 0 K, for perfectly ordered crystals, without zero-point energy, spin–orbit coupling or a Hubbard U. VASP gives the energies, forces and stresses, and our own optimiser moves the atoms and the cell, with the stress corrected for the finite cutoff."}, "values": {"volume_Å3_per_atom": 16.88, "density_g_per_cm3": 3.34, "formation_energy_eV_per_atom": -0.207, "band_gap_eV": 0.0, "magnetic_order": "none"}, "structure": {"origin_choice": 2, "cell": {"a": 14.591}, "sites": [["La", "8a", 0.125, 0.125, 0.125], ["V", "16d", 0.5, 0.5, 0.5], ["Al", "16c", 0, 0, 0], ["Al", "48f", 0.4872, 0.125, 0.125], ["Al", "96g", 0.0585, 0.0585, 0.3264]], "relaxed_in": "rVV10", "starting_structure": "a measured one from the Crystallography Open Database", "before_relaxation": {"space_group": "Fd-3m", "origin_choice": 2, "cell": {"a": 14.623}, "sites": [["La", "8a", 0.125, 0.125, 0.125], ["V", "16d", 0.5, 0.5, 0.5], ["Al", "16c", 0, 0, 0], ["Al", "48f", 0.4871, 0.125, 0.125], ["Al", "96g", 0.0586, 0.0586, 0.3264]]}}, "measured": ["Measured at 293 K: a = 14.623 Å (Kangas et al., Journal of Solid State Chemistry, 2012; COD 1562867). The relaxed volume is 0.7% smaller. In the measured cell, the relaxed fractional coordinates put every atom within 0.01 Å of its measured place."], "notes_on_the_results": {"notes": ["Relaxed LaV₂Al₂₀: space group Fd-3m, 46 atoms in the primitive cell, 16.88 Å³ per atom, 3.34 g/cm³", "Neighbours: La has 16 Al (4 at 3.16 and 12 at 3.24 Å). V has 12 Al (6 at 2.59 and 6 at 2.81 Å) [icosahedron]. Al1 has 12 Al at 3.13 Å and 2 La at 3.16 Å. Al2 has 2 V at 2.59 Å and 10 Al (2 at 2.72, 4 at 2.84 and 4 at 2.85 Å). Al3 has 10 Al at 2.72 to 3.13 Å, 1 V at 2.81 Å and 1 La at 3.24 Å.", "Formation energy: −0.207 eV per atom, from double hcp La (space group P6_3/mmc), bcc V (space group Im-3m) and fcc Al (space group Fm-3m).", "Magnetism: no moments survive from a start with parallel spins.", "Band gap (rVV10): none, so it is a metal. The density of states at the Fermi level, averaged over about 0.1 eV, is 0.34 per eV per atom."]}, "run_times": {"this_calculation": ["The learned potential PET-OMat, first guess at the structure, which DFT may not use (46 atoms): 14 s on 4 vCPUs (AMD EPYC).", "VASP, rVV10 single point, 2 runs (46 atoms): 2.2 min (2×2×2 k-mesh, spin-polarised, light settings) and 3.3 min (4×4×4 k-mesh) on 32 vCPUs (AMD EPYC).", "The learned potential PET-OMat, finite-difference Hessian to precondition DFT's relaxation, 2 runs (46 atoms): 10 to 13 s each on 4 vCPUs (AMD EPYC).", "VASP, rVV10 relaxation, 2 runs (46 atoms, 3 steps): 5.1 min (3×3×3 k-mesh) and 9.1 min (4×4×4 k-mesh) on 32 vCPUs (AMD EPYC).", "VASP, rVV10 single point with band energies (46 atoms, 4×4×4 k-mesh, bands at 22 k-points): 9.6 min on 32 vCPUs (AMD EPYC).", "Together these used 16 vCPU-hours."]}}